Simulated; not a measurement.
{"film": "amorphous Ga₂O₃", "defect": "a doubly ionised oxygen vacancy", "series": "Oxygen vacancies in whole cells of amorphous In–Ga–Zn oxides, from film to film", "method": "Plane-wave PAW DFT in our DFT code, at the one k-point (¼, ¼, ¼) and at the film's own fixed lattice. r²SCAN found the structures, with the middle of a smooth cutoff at 330 eV in the searches and then at 540 eV. HSE06, DD-PBE0 and HISS are single points at those structures, at 510 eV. DD-PBE0 has 1/ε∞ = 0.307 of exact exchange, by the film's calculated ε∞, and HISS is a double range-separated hybrid. An even number of electrons was relaxed without spin, and then tested for a lower magnetic state in r²SCAN, but not in the hybrids. \"HSE06, relaxed\" has each structure converged again in HSE06. The search alone was at the k-point (½, ½, ½). A site is named by the metals about its O in the perfect film. A vacancy's site is the O's place that is left over when all O are matched to those by the least movement. The vacancy was relaxed at every O, and again with each near O halfway into it. Further starts came from a learned potential, which relaxed nine hard shakes at every O, and annealed the 16 lowest sites for 16 ps at up to 900 K. The neutral vacancy was relaxed at every O and about the lowest ionised forms, with metals drawn together, but had no anneal of its own, which may raise the level. A neutral form counts only if it keeps its electrons, though one that gives them to the conduction band may lie lower. A minimum or a hop wasn't kept if its atoms that move over 0.5 Å (16 or more, for a neutral form) form a chain across the cell, and so join their own images. A glass can relax for good when it's disturbed. So at low or limiting minima the defect was undone and the film relaxed, and any gain of over 0.05 eV was added back there, and at each minimum that is nearer to that film than to the first. That test can miss a gain, so a low site may still owe some of its depth to one. It can also find a gain that a form hadn't taken, which puts that form too high. A vacancy's O was put back in its own place and in other holes, 24 of them for the lowest sites. A minimum's chain across the cell was counted from the first film. But once the search had ended, up to two refused minima of charge +2 were tested further, if they lay over 0.05 eV under the lowest and had no chain as counted from a film that had relaxed for good. Each was kept if it stayed that low after more tests for a gain, and also after allowing for its change against plain vacancies in a cell four times as large. A gain that those tests found was also added back at any kept minimum that is nearer to its film than to every earlier one. The table's energies are r²SCAN single points at 540 eV on the search's structures. An O's lowest minimum may also be one that the search for hops came upon, and the low sites were searched hardest. The cell's lowest were relaxed again at 540 eV. A linear fit of ours, of the hybrids' energies to interatomic distances, then picked any further minima of charge +2 that a hybrid might put under the lowest, and up to three of those were converged too. One was passed over if it lay in another relaxed film, or if its own or a neighbour's undoing showed a gain in r²SCAN, or by that fit one of over half its depth in a hybrid. No value is the fit's. A formation energy has the Fermi level at the same method's conduction edge, with the atoms at rest, counts O from ½O₂ and H from ½H₂, and has Kumagai and Oba's correction for a charge's images, as the mean over the cell's converged structures at that charge. The level is the Fermi level at which the lowest forms that were found at the two charges tie, wherever they lie in the cell. It's counted from that edge, so one in the gap is negative. Lengths, charges and harmonic wavenumbers are r²SCAN's. In, Ga and Zn count as bonded to O within 2.65, 2.35 and 2.5 Å, and to H within 2.45, 2.2 and 2.25. A bond to O is broken or made if it passes that by 0.15 Å on both sides.", "film's_making": "The film is modelled by 8 cubic, periodic and stoichiometric cells of 180 atoms, with no surface and no hydrogen of their own. A learned potential cooled each from a melt, at 10 K/ps from 1,900 to 700 K, at no pressure. r²SCAN relaxed the cells to zero pressure, though a cube keeps a shear stress of about 1 GPa, and aged them: it put a vacancy (neutral, and +2) or a proton at each O, or a hydride beside each metal atom, relaxed, undid that and relaxed again, and kept any form that was over 0.04 eV lower with no O–O or metal–metal bond. A wider search can still find lower ones. A sputtered or ALD film isn't made so, and its structure may differ.", "known_errors": "In six cells of different compositions, r²SCAN's search for the ionised vacancy went on with more starts at every O, about 65% more hops and a longer anneal at 1,000 K, which lowered the lowest site in two, by 0.05 and 0.15 eV (2 and 10% of the long-range barrier). None of those cells was of lowered density. A minimum that is nearer to several relaxed films than to the first takes the greatest of their gains, which may be too much. At the search's own sites every method takes r²SCAN's gain, which the lowest has in about a third of the cells. Some of a site's depth in a hybrid may be a gain of the film's that r²SCAN lacks. The remaining tests were of defects at single sites in such films. Forms in five compositions were relaxed again in cells eight times as large, in r²SCAN at the lower cutoff and with no new search. Some bare vacancies then gave their electrons to the band, and fell by 0.4 to 1.5 eV (30% of r²SCAN's gap or more), so the small cell can hold forms that a film wouldn't. They were all three neutral ones whose filled level lay within 0.3 eV of the conduction edge, three of 13 from there to 0.7, and seven of nine at +1 within 0.6, but none of 13 deeper forms. With electrons kept at the defect, 39 levels moved by 0.05 eV (root mean square; 4% of that gap), and 81 formation energies by 0.06, but 20 others, in which more than five atoms move over 0.5 Å, by 0.18 (15%). At the same structures, 16 r²SCAN levels differed in VASP by 0.04 eV, and 40 formation energies by 0.07 (root mean squares; 3 and 5% of the gap). From each method's conduction edge, 29 levels lay on average 0.57 eV higher in r²SCAN than in the RPA with G₀W₀'s edge, and 0.40 higher in HSE06 (19 and 14% of G₀W₀'s gap). DD-PBE0's and HISS's differed from the RPA's by 2 and 5% of it (root mean squares), though their gaps are 17% wider.", "lab_check": "We found no measured thermodynamic level or formation energy of this defect in an amorphous film, so those and their trends with composition are unchecked. In crystalline ZnO, each method makes the vacancy deep, with no stable +1 charge, as is observed. Its filled level's depth there was 32% (1.0 eV) less than its absorption peak's energy in HSE06, which misses our bar of 0.8 eV, and 9 to 11% less in DD-PBE0 and HISS. With no bar set, 53 neutral vacancies' filled levels in amorphous InGaZnO₄ were compared with the mean optical depths of states in two sorts of transistor, which were put down to vacancies only by comparison with DFT. On average HSE06's were 17 and 31% too shallow, DD-PBE0's 36 and 13% too deep, and HISS's within 15%. HSE06's gap of amorphous InGaZnO₄ is 21% under measured ones, and DD-PBE0's and HISS's are 8 to 9% over.", "cell": {"name": "cell 4", "atoms": "Ga72 O108", "side_Å": 12.82, "film's_density_g/cm³": 5.26, "defects_per_cm³": "5e+20"}, "table_in_r²SCAN": {"columns": "the O that was taken out and its metals; after a plain relaxation, the O whose place is vacant, the furthest move of an atom in Å and the energy; and the energy of the lowest minimum that was found with the first O's place vacant. Energies are in eV, over the table's lowest.", "rows": ["72 Ga3 84 2.5 0.23 1.55", "73 Ga3 73 1.1 2.24 1.89", "74 Ga3 74 1.0 2.37 2.12", "75 Ga4 125 1.7 1.11 1.39", "76 Ga3 76 1.4 3.10 2.76", "77 Ga3 77 0.8 2.12 2.12", "78 Ga3 78 1.6 1.91 1.91", "79 Ga2 177 1.8 1.69 2.27", "80 Ga3 80 0.8 2.06 2.06", "81 Ga3 115 1.5 2.45 2.02", "82 Ga3 82 1.2 2.14 2.14", "83 Ga3 83 1.7 3.75 3.75", "84 Ga4 84 0.7 0.24 0.22", "85 Ga3 85 1.4 0.42 0.06", "86 Ga3 86 0.8 2.27 1.82", "87 Ga4 123 2.1 1.18 3.90", "88 Ga3 88 1.0 0.96 0.82", "89 Ga3 89 1.0 2.01 2.01", "90 Ga3 170 2.4 1.37 3.14", "91 Ga3 91 1.2 2.41 2.41", "92 Ga3 92 1.2 1.23 1.23", "93 Ga4 93 0.7 2.10 1.55", "94 Ga3 94 0.8 2.67 2.67", "95 Ga3 95 1.2 1.67 1.67", "96 Ga3 96 0.9 1.02 1.02", "97 Ga3 97 1.2 1.12 0.93", "98 Ga3 84 2.5 0.24 0.44", "99 Ga4 99 1.2 0.83 0.38", "100 Ga3 100 0.9 0.92 0.21", "101 Ga3 101 0.7 2.38 1.93", "102 Ga3 102 1.1 0.99 0.99", "103 Ga3 103 0.7 1.97 1.97", "104 Ga3 104 1.1 4.31 4.31", "105 Ga3 150 2.1 1.26 1.62", "106 Ga3 114 2.5 0.57 3.18", "107 Ga3 100 1.7 1.78 none", "108 Ga3 108 0.8 2.04 0.34", "109 Ga3 109 1.2 1.77 1.77", "110 Ga4 110 0.5 1.66 1.13", "111 Ga3 111 1.2 2.93 2.93", "112 Ga3 112 0.8 1.70 1.70", "113 Ga3 113 1.0 1.18 1.18", "114 Ga3 114 1.0 0.57 0.57", "115 Ga3 115 0.5 0.86 0.32", "116 Ga3 134 1.4 0.89 0.00", "117 Ga4 84 1.9 1.32 none", "118 Ga3 85 1.6 1.45 1.40", "119 Ga2 119 1.1 0.36 0.08", "120 Ga3 120 1.1 2.91 2.91", "121 Ga3 121 0.7 4.01 4.01", "122 Ga3 122 0.5 3.26 3.26", "123 Ga3 123 0.6 1.18 1.18", "124 Ga3 124 1.4 2.46 2.46", "125 Ga3 125 0.9 1.45 0.39", "126 Ga3 126 1.1 3.46 2.10", "127 Ga3 127 0.9 2.24 2.22", "128 Ga3 119 1.9 0.42 none", "129 Ga3 129 0.9 0.52 0.31", "130 Ga3 139 2.5 1.64 1.96", "131 Ga3 131 0.6 1.15 0.53", "132 Ga3 132 1.1 1.33 1.33", "133 Ga3 133 0.8 2.30 2.30", "134 Ga3 134 0.7 1.37 0.37", "135 Ga3 135 0.7 2.55 1.94", "136 Ga3 129 1.9 0.83 none", "137 Ga4 84 2.2 0.24 1.17", "138 Ga3 138 1.0 1.86 1.19", "139 Ga3 139 1.5 1.65 1.47", "140 Ga3 140 1.1 1.94 1.94", "141 Ga3 141 1.2 1.59 1.59", "142 Ga3 142 0.8 2.47 2.47", "143 Ga3 100 1.7 1.48 none", "144 Ga3 144 0.9 0.69 0.68", "145 Ga3 145 1.1 1.12 1.12", "146 Ga3 115 1.7 0.72 1.21", "147 Ga3 147 1.0 1.88 0.50", "148 Ga3 99 1.2 0.83 0.56", "149 Ga3 149 0.7 2.71 2.36", "150 Ga3 88 2.2 0.96 0.77", "151 Ga3 151 0.6 2.94 2.94", "152 Ga3 152 1.0 0.42 0.35", "153 Ga3 153 0.9 2.14 1.89", "154 Ga3 154 1.1 2.63 2.63", "155 Ga3 155 1.0 1.84 1.84", "156 Ga3 84 2.4 0.24 1.43", "157 Ga3 157 1.0 2.00 2.00", "158 Ga3 158 1.1 2.20 1.52", "159 Ga3 159 0.9 2.77 2.77", "160 Ga3 160 0.9 3.35 3.35", "161 Ga3 161 1.4 1.91 1.91", "162 Ga3 84 2.6 0.24 none", "163 Ga3 163 1.0 2.70 1.53", "164 Ga3 164 0.9 1.83 0.75", "165 Ga3 165 0.9 3.32 3.02", "166 Ga3 166 1.3 2.36 2.32", "167 Ga3 167 1.3 1.08 1.08", "168 Ga3 168 1.0 2.44 2.31", "169 Ga3 108 1.6 0.99 0.81", "170 Ga3 170 0.8 1.36 1.12", "171 Ga3 123 2.5 1.18 none", "172 Ga3 172 0.8 2.60 2.06", "173 Ga4 173 1.0 2.23 2.08", "174 Ga3 119 1.6 0.36 0.05", "175 Ga3 84 2.5 0.24 none", "176 Ga3 176 1.4 1.73 1.73", "177 Ga3 177 1.4 1.66 1.50", "178 Ga3 144 1.7 0.93 none", "179 Ga3 179 1.1 2.10 2.10"], "after_a_plain_relaxation": {"mean_eV": 1.69, "standard_deviation_eV": 0.91, "mean_by_metals_eV": {"Ga4": "1.21 at 9 sites", "Ga3": "1.75 at 97 sites"}}}, "cell's_gap_eV": {"r²SCAN": 2.46, "HSE06": 3.62, "DD-PBE0": 4.93, "HISS": 4.68, "HSE06, relaxed": 3.64}, "lowest_at_charge_+2": [{"site": "O 116 (Ga3)", "its_metals_in_the_perfect_film_(and_how_many_O_each_has)": "Ga at 1.85 Å (4 O), Ga at 1.87 Å (4 O), Ga at 1.92 Å (5 O)", "film's_change": {"furthest_move": "O by 1.50 Å", "move_over_0.5_Å": "6 O and 5 Ga", "bonds_broken": "6 Ga–O", "bonds_made": "8 Ga–O"}, "atoms_within_3.5_Å_xyz": "O 1.34 0.48 -0.17; Ga 0.03 1.15 -1.31; Ga 0.99 0.89 1.60; O -0.79 0.95 2.20; O -1.22 0.18 -2.22; O -2.26 1.60 -0.21; O 0.96 -1.65 -2.05; O -1.58 -2.35 -0.35; Ga 0.08 -2.77 -0.89; Ga 2.39 -0.52 -1.60; O -0.08 2.93 -1.03; O 1.25 0.75 -2.79; O 1.31 -0.42 2.83; Ga -2.60 1.18 1.72", "formation_energy_eV": {"r²SCAN": 3.24, "HSE06": 3.68, "DD-PBE0": 4.89, "HISS": 4.95, "HSE06, relaxed": 3.71}, "notes": ["Here or in a minimum beside it the film itself has relaxed for good, for which 0.17 eV, from the search, was added to every method's energy."]}, {"site": "O 174 (Ga3)", "its_metals_in_the_perfect_film_(and_how_many_O_each_has)": "Ga at 1.83 Å (4 O), Ga at 1.87 Å (5 O), Ga at 2.22 Å (5 O)", "film's_change": {"furthest_move": "O by 2.97 Å", "move_over_0.5_Å": "14 O and 9 Ga", "bonds_broken": "11 Ga–O", "bonds_made": "15 Ga–O"}, "atoms_within_3.5_Å_xyz": "O -0.29 1.22 -0.64; O 1.28 -0.92 0.39; Ga 1.59 0.75 -0.37; Ga -0.20 -1.93 -0.16; Ga -1.02 2.20 0.69; O -1.30 -1.65 1.58; O 1.55 0.62 -2.18; Ga -0.20 1.10 -2.51; O -1.83 -1.68 -1.22; O 0.50 0.18 2.91; Ga 1.73 -1.01 2.21; O -1.92 1.26 2.04; O 0.54 -2.30 -1.97; Ga -1.45 -0.31 2.86; O 0.49 2.87 1.50; O 2.96 1.46 0.59", "formation_energy_eV": {"r²SCAN": 3.28, "HSE06": 3.62, "DD-PBE0": 4.77, "HISS": 4.78, "HSE06, relaxed": 3.65}, "notes": ["Here or in a minimum beside it the film itself has relaxed for good, for which 0.17 eV, from the search, was added to every method's energy."]}, {"site": "O 85 (Ga3)", "its_metals_in_the_perfect_film_(and_how_many_O_each_has)": "Ga at 1.82 Å (4 O), Ga at 1.88 Å (4 O), Ga at 2.05 Å (5 O)", "film's_change": {"furthest_move": "Ga by 1.41 Å", "move_over_0.5_Å": "7 Ga and 3 O", "bonds_broken": "3 Ga–O", "bonds_made": "6 Ga–O"}, "atoms_within_3.5_Å_xyz": "O 1.70 0.73 -1.08; Ga 2.14 -0.92 -0.47; O 1.39 1.32 1.58; O -0.33 -2.35 1.20; Ga 1.33 2.36 -0.13; O -2.47 0.61 -0.94; O -0.44 2.81 -0.60; O -1.53 -2.14 -1.30; Ga -0.12 1.38 2.67; O -1.44 0.06 2.69; O 1.45 -2.19 -1.59; O 2.37 -1.47 1.30; Ga -2.21 -0.71 -2.24; Ga -2.22 2.38 -0.72; Ga -0.83 -1.69 2.83; Ga -2.13 -2.71 0.35; O -0.57 -0.70 -3.36", "formation_energy_eV": {"r²SCAN": 3.29, "HSE06": 3.51, "DD-PBE0": 4.55, "HISS": 4.37, "HSE06, relaxed": 3.54}}, {"site": "O 85 (Ga3)", "its_metals_in_the_perfect_film_(and_how_many_O_each_has)": "Ga at 1.82 Å (4 O), Ga at 1.88 Å (4 O), Ga at 2.05 Å (5 O)", "film's_change": {"furthest_move": "Ga by 1.36 Å", "move_over_0.5_Å": "7 Ga and 6 O", "bonds_broken": "3 Ga–O", "bonds_made": "7 Ga–O"}, "atoms_within_3.5_Å_xyz": "O 1.69 0.78 -1.11; Ga 2.14 -0.88 -0.51; O 1.39 1.34 1.54; O -0.35 -2.33 1.20; Ga 1.34 2.39 -0.15; O -2.47 0.73 -1.01; O -1.55 -2.12 -1.31; O -0.44 2.85 -0.59; Ga -0.12 1.38 2.62; O 2.34 -1.44 1.27; O 1.42 -2.14 -1.62; O -1.45 0.07 2.68; Ga -2.19 -0.66 -2.23; Ga -0.82 -1.68 2.83; Ga -2.22 2.48 -0.69; O -0.59 -0.52 -3.34; Ga -2.13 -2.70 0.34", "formation_energy_eV": {"r²SCAN": 3.3, "HSE06": 3.52, "DD-PBE0": 4.54, "HISS": 4.36, "HSE06, relaxed": 3.54}}, {"site": "O 119 (Ga2)", "its_metals_in_the_perfect_film_(and_how_many_O_each_has)": "Ga at 1.77 Å (4 O), Ga at 1.80 Å (5 O)", "film's_change": {"furthest_move": "Ga by 2.01 Å", "move_over_0.5_Å": "8 Ga and 16 O", "bonds_broken": "14 Ga–O", "bonds_made": "13 Ga–O"}, "atoms_within_3.5_Å_xyz": "O 0.56 -1.28 0.79; O 0.49 0.38 -1.71; Ga 0.64 -1.34 -1.09; Ga -0.30 -0.14 1.93; O 0.70 2.30 0.76; Ga 1.51 1.84 -0.99; Ga -1.15 1.20 -2.15; O -1.76 0.94 2.01; O -2.04 1.94 -0.64; O 1.15 0.60 2.78; O 2.93 0.93 -0.23; Ga -2.93 0.93 0.58; O -2.15 -0.39 -2.25; Ga 2.48 -1.67 0.99; O -3.02 -0.88 0.34; O 2.40 -1.97 -0.84; Ga -0.85 3.15 0.18; O -0.17 -2.57 -2.14; O 0.05 2.93 -1.66", "formation_energy_eV": {"r²SCAN": 3.32}, "notes": ["Here or in a minimum beside it the film itself has relaxed for good, for which 0.31 eV, from the search, was added to every method's energy."]}, {"site": "O 119 (Ga2)", "its_metals_in_the_perfect_film_(and_how_many_O_each_has)": "Ga at 1.77 Å (4 O), Ga at 1.80 Å (5 O)", "film's_change": {"furthest_move": "Ga by 2.01 Å", "move_over_0.5_Å": "8 Ga and 17 O", "bonds_broken": "14 Ga–O", "bonds_made": "14 Ga–O"}, "atoms_within_3.5_Å_xyz": "O 0.54 -1.18 0.76; O 0.49 0.33 -1.73; Ga 0.58 -1.40 -1.10; Ga -0.35 -0.13 1.95; Ga 1.46 1.76 -0.93; O 0.68 2.30 0.78; Ga -1.15 1.18 -2.14; Ga 2.50 -1.04 0.86; O -2.04 1.91 -0.63; O -1.81 0.95 2.03; O 2.78 0.77 0.07; O 1.15 0.57 2.76; O -2.14 -0.43 -2.22; Ga -2.95 0.92 0.59; O 2.38 -1.91 -0.81; O -3.02 -0.89 0.36; Ga -0.87 3.14 0.18; O 0.06 2.89 -1.65; O -0.19 -2.63 -2.16", "formation_energy_eV": {"r²SCAN": 3.35}, "notes": ["Here or in a minimum beside it the film itself has relaxed for good, for which 0.31 eV, from the search, was added to every method's energy."]}], "lowest_at_charge_0,_from_228_starts": [{"site": "O 135 (Ga3)", "trapped_electrons": {"of_the_highest_filled_level": "Ga with 3 O has 20% (and gains 0.61 e), Ga with 3 O has 20% (and gains 0.63 e)", "closest_of_those_metals": "Ga–Ga at 2.43 Å, against 3.17 in the perfect film"}, "film's_change": {"furthest_move": "Ga by 0.54 Å", "move_over_0.5_Å": "1 Ga"}, "atoms_within_3.5_Å_xyz": "Ga 0.52 -1.09 0.64; Ga -0.99 -0.58 -1.19; Ga 1.35 2.05 -0.15; O -0.47 2.44 -0.27; O 0.69 -0.45 2.37; O 1.90 0.92 -1.55; O -2.57 0.42 -0.84; O 2.29 -1.54 0.13; O 2.56 1.03 0.87; O -0.72 0.40 -2.79; O 0.14 -2.91 0.95; Ga -2.00 2.14 -1.27; Ga 1.68 1.09 2.57; O -1.46 -2.40 -1.67; O 1.01 2.73 1.73; Ga 3.38 -0.11 -0.42; Ga 1.01 1.02 -3.12", "formation_energy_eV": {"r²SCAN": 3.04, "HSE06": 2.87, "DD-PBE0": 2.98, "HISS": 3.24, "HSE06, relaxed": 2.87}}, {"site": "O 119 (Ga2)", "trapped_electrons": {"of_the_highest_filled_level": "Ga with 3 O has 21% (and gains 0.63 e), Ga with 4 O has 19% (and gains 0.56 e)", "closest_of_those_metals": "Ga–Ga at 2.51 Å, against 3.14 in the perfect film"}, "film's_change": {"furthest_move": "Ga by 0.42 Å"}, "atoms_within_3.5_Å_xyz": "Ga 0.49 -1.04 -0.81; Ga -0.11 -0.37 1.54; O 0.60 0.51 -2.09; O 0.77 2.35 0.55; O -1.49 0.93 1.92; Ga 1.50 2.03 -1.23; Ga -1.19 1.33 -2.25; O -2.05 1.93 -0.68; O 0.84 -2.44 1.37; O 1.42 0.37 2.55; O -2.86 -0.89 0.18; O 2.33 -1.76 -0.77; Ga -2.82 0.89 0.64; O -0.14 -2.34 -2.02; O -2.11 -0.28 -2.41; Ga -0.87 3.15 0.08; O 3.18 1.21 -0.71", "formation_energy_eV": {"r²SCAN": 3.11, "HSE06": 2.9, "DD-PBE0": 2.99, "HISS": 3.24, "HSE06, relaxed": 2.9}}], "level_(+2/0)_from_the_conduction_edge_eV": {"r²SCAN": -0.1, "HSE06": -0.32, "DD-PBE0": -0.78, "HISS": -0.56, "HSE06, relaxed": -0.34}, "methods_agree_on_its_sign": true, "notes": ["The defect was undone at 26 minima of charge +2, and gains of up to 0.63 eV were added back at 85 of all 562."], "run_times": ["rough r²SCAN relaxations of a search, in our DFT code, 101 runs (179 atoms): 69 to 1,071 s each on 8 vCPUs (AMD EPYC, Intel Xeon).", "relaxations with a learned potential, and not DFT, 2 runs (179 atoms): 106 to 117 s each on one shared H100.", "rough r²SCAN relaxations of a search, in our DFT code, 40 runs (179 to 180 atoms): 8 to 62 s each on one H200.", "anneals by molecular dynamics, and relaxations with a learned potential, and not DFT, 2 runs (179 atoms): 205 to 306 s each on one shared H100.", "r²SCAN single points at the search's sites, with the search for lower states, in our DFT code, 7 runs (179 atoms): 39 to 90 s each on one H200.", "r²SCAN relaxation and single point, in our DFT code, 10 runs (179 to 180 atoms): 11 to 20 s each on one H200.", "single points in HSE06, DD-PBE0, HISS, with the search for lower states, in our DFT code, 20 runs (179 to 180 atoms): 34 to 58 s each on one H200.", "HSE06 relaxation and single point, in our DFT code, 10 runs (179 to 180 atoms): 18 to 29 s each on one H200.", "single points in r²SCAN, HSE06, DD-PBE0, HISS, with the search for lower states, in our DFT code (180 atoms): 122 s on one H200.", "single points in HSE06, with the search for lower states, in our DFT code (180 atoms): 39 s on one H200.", "the whole cell's rough r²SCAN force constants, by finite differences, in our DFT code, 17 runs (179 atoms): 109 to 202 s each on one H200.", "r²SCAN saddle search and single point, in our DFT code, 10 runs (179 atoms): 12 to 16 s each on one H200.", "HSE06 saddle search and single point, in our DFT code, 8 runs (179 atoms): 21 to 31 s each on one H200.", "the molecule O₂ in each method, in our DFT code (2 atoms): 46 s on one H200.", "r²SCAN saddle search and single point, in our DFT code, 3 runs (179 atoms): 1,246 to 1,253 s each on 8 vCPUs (Intel Xeon).", "single points in HSE06, DD-PBE0, HISS, with the search for lower states, in our DFT code, 3 runs (179 atoms): 44 to 47 s each on one H100.", "HSE06 saddle search and single point, in our DFT code, 3 runs (179 atoms): 26 to 31 s each on one H100.", "the whole cell's rough r²SCAN force constants, by finite differences, in our DFT code, 3 runs (179 atoms): 116 to 131 s each on one H100."]}